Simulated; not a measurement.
{"formula": "Mn2Co21B6", "space_group": "Fm-3m", "property": "surface energy and work function", "of": {"face": "(1 0 0)", "terminations": ["2 Mn, with B at 0.24 Å beneath it as cut", "B, with 4 Co at 0.58 Å beneath it as cut"]}, "method": {"name": "r²SCAN on a slab", "program": "dft", "known_error": "In our r²SCAN tests on four faces of Fe and Ni, work functions were 0.25 to 1.0 eV too low, and Fe's mean surface energy matched measurement; other magnets' are untested."}, "notes": ["The slab was started in the crystal's magnetic order, and no other was tried at the face.", "The surface stress is rough: in our test on one face of a metal, it went from 0.8 to 1.9 N/m with the mesh and the thickness.", "The moments are sizes, for each element's outermost atoms, however deep those lie. Each is within a sphere whose radius is about 0.4 of its atom's shortest bond, so a change in that bond at the face changes the value by that alone.", "The cut breaks 36.9 Co–Co (2.31 to 2.58 Å), 29.5 Mn–Co (2.40 to 2.85 Å) and 14.8 Co–B (2.07 Å) bonds per nm², for the two new faces together.", "The slab's two sides differ, so its energy and stress are their means, and any pair of numbers is in the order of the terminations.", "The slab is bare and stoichiometric. A learned potential (PET-OMat) chose its cut and starting positions, from which r²SCAN relaxed it, with its middle held. A reconstruction may have been missed, and no other thickness was tried.", "The remaining notes are on the crystal's structure and ground state.", "r²SCAN puts the magnetic metals Cr, Fe and Co too low in energy beside many of their compounds, so one that has been made can seem unstable, most of all where that element is among its competing phases.", "r²SCAN can give a metal moments that are too large, or that the real one lacks, and can choose the wrong order."], "values": {"mean_surface_energy_J_per_m2": 2.58, "work_function_eV": [3.94, 4.57], "mean_tensile_surface_stress_averaged_over_directions_N_per_m": 1.1, "outer_atoms_move_out_from_slab_middle_A": [{"Mn": -0.11}, {"B": -0.28}], "moment_within_spheres_of_topmost_atoms_μB": [{"Mn": 3.83, "Co": 1.89}, {"Mn": 3.51, "Co": 1.94}], "their_moment_within_spheres_in_the_crystal_μB": [{"Mn": 3.46, "Co": 1.64}, {"Mn": 3.46, "Co": 1.64}]}, "structure": {"cell": {"a": 10.414}, "sites": [["Mn", "8c", 0.25, 0.25, 0.25], ["Co", "4a", 0, 0, 0], ["Co", "32f", 0.3832, 0.3832, 0.3832], ["Co", "48h", 0, 0.1716, 0.1716], ["B", "24e", 0.2727, 0, 0]], "relaxed_in": "r²SCAN", "starting_structure": "a calculated one from the Materials Project", "slab": {"atoms": 58, "thickness_A": 10.4, "surface_cell": {"a": 7.36, "b": 7.36, "gamma": 90.0}}}, "ground_state": {"method": "r²SCAN", "program": "dft", "energy_above_hull_meV_per_atom": 44, "magnetic_order": "ferromagnetic"}, "notes_on_the_results": {"notes": ["Another cut of this face gives 2.53 J/m²."]}, "run_times": {"this_property": ["The learned potential PET-OMat, first guess at the structure, which DFT may not use (29 atoms): 9 s on 4 vCPUs (AMD EPYC).", "The learned potential PET-OMat, screening and relaxations of candidate slabs, 3 runs (at most 96 atoms): from 31 s (1 face) to 68 s (3 faces) on 16 vCPUs, summing to 2.6 min.", "r²SCAN relaxation in a fixed cell, 5 runs (spin-polarised, cell with vacuum): from 75 s (58 atoms, 25 k-points, 6 steps) to 5.0 min (87 atoms, 20 k-points, 5 steps) on 16 vCPUs, summing to 14 min.", "r²SCAN single point, 5 runs (spin-polarised): from 7 s (58 atoms, 64 k-points, cell with vacuum) to 15 s (87 atoms, 48 k-points, cell with vacuum) on one H100 GPU, summing to 51 s.", "r²SCAN single point, 3 runs (58 atoms, 64 k-points, spin-polarised, cell with vacuum): 2.5 to 5.0 min each on 16 vCPUs (AMD EPYC), summing to 10 min.", "Together these used 7.2 vCPU-hours and 51 s of an H100.", "These runs were for 5 cuts of its faces together."]}}